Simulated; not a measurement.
{"formula": "TiCu4", "space_group": "Pnma", "property": "vacancy", "of": {"defect": "Ti vacancy", "charge": 0}, "method": {"name": "r²SCAN supercell, relaxed in a fixed cell", "program": "dft", "known_error": "In 25 pure metals the vacancy's energy was 0.3 eV from the measured one on average and up to 1.1 eV off; no alloy or metallic compound was checked, and of magnetic compounds only two oxides, whose O vacancies were 0.3 and 0.9 eV too high."}, "notes": ["It is in a supercell of 100 atoms that repeats every 9.7 Å.", "In the compound the chemical potential of Ti is at most its element's, and wherever it is lower, the vacancy costs less by as much."], "structure": {"cell": {"a": 4.481, "b": 4.296, "c": 12.812}, "sites": [["Ti", "4c", 0.1516, 0.25, 0.0969], ["Cu", "4c", 0.1516, 0.25, 0.2996], ["Cu", "4c", 0.1591, 0.25, 0.503], ["Cu", "4c", 0.1748, 0.25, 0.7021], ["Cu", "4c", 0.1812, 0.25, 0.8951]], "relaxed_in": "r²SCAN", "starting_structure": "a calculated one from the Materials Project"}, "values": {"formation_energy_with_its_atom_put_in_its_element_eV": 2.26, "the_same_with_no_atom_moved_eV": 2.41, "element_as": "ω-Ti (space group P6/mmm, lower in r²SCAN than its usual form)", "change_of_net_moment_muB": 0.0}, "ground_state": {"method": "r²SCAN", "program": "dft", "energy_above_hull_meV_per_atom": 0, "magnetic_order": "none"}, "notes_on_the_results": {"notes": ["Relaxing moves the nearest atoms: 12 Cu by 0.06 Å inwards on average.", "A learned potential (PET-OMat) gave DFT its first guess, and found no other low minimum by pushing the atoms around this vacancy."]}, "run_times": {"this_property": ["The learned potential PET-OMat, relaxations of a supercell with a vacancy (99 atoms, 1 defect position): 46 s on 16 vCPUs (AMD EPYC).", "r²SCAN relaxation in a fixed cell, 2 runs (18 k-points, 4 steps): 1.7 min (100 atoms) and 6.0 min (99 atoms) on 16 vCPUs.", "r²SCAN single point, 5 runs: from 91 s (20 atoms, 600 k-points) to 34 min (99 atoms, 120 k-points) on 16 vCPUs, summing to 50 min.", "r²SCAN single point (20 atoms, 90 k-points): 58 s on 4 vCPUs (Intel Xeon).", "Together these used 16 vCPU-hours.", "Its runs, timed or not, include those on the perfect crystal, but not any shared ones behind its element's energy."]}}